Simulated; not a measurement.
{"property": "hyperfine couplings of a paramagnetic defect, as ESR and ENDOR would see them", "host": "silicon", "formula": "Si", "defect": "Al on a site of Si next to Au on a site of Si", "symbol": "Al_Si–Au_Si", "charge": -1, "spin_S": "1/2", "method": "Every coupling is calculated by DFT, and not measured, in the plane-wave PAW program VASP 6.6.1 (a patched build), with the tensors as in Szász, Hornos, Marsman and Gali (Phys. Rev. B 88, 075202). Each is under its method's name: the screened hybrid HSE06; DD-PBE0, an unscreened hybrid with a share of 1/ε∞ = 0.089 of exact exchange (with ε∞ from HSE06 in our DFT code); the meta-GGA r²SCAN; or the GGA PBEsol. With less exact exchange a trapped carrier tends to spread further. The cell has 216 sites, on r²SCAN's lattice from our DFT code, with the Γ point alone, a cutoff of 400 eV and the PAW files Al_GW, Au and Si_GW. The starting structure and the spin came from an earlier search over sites, shapes and spins, in r²SCAN and HSE06 in our DFT code. That state was first relaxed more tightly in HSE06 in that program. HSE06 relaxed it at that spin, aiming at forces under 0.05 eV/Å. Each method was then made self-consistent at that one structure and spin, from HSE06's orbitals. To show the one k-point's error, which is probably smaller in the hybrids, PBEsol was also run on a 2×2×2 Monkhorst–Pack mesh. The contact term includes VASP's perturbative term for the core's polarisation at Au, which VASP finds with a GGA's potential in every method. It leaves out the frozen core's polarisation at Al and Si. No quadrupole coupling is given for Au, as the field gradient there depends too much on the PAW file or on spin–orbit coupling. The calculation is scalar-relativistic, with no spin–orbit coupling, and so has no g shift and no orbital term. It has no vibrations either. Nuclear spins, moments and abundances are from EasySpin's table, after Stone (IAEA INDC(NDS)-0658 and 0650).", "lab_check": "For transition-metal guests' own nuclei, the method missed its check against 28 measured couplings: HSE06's median error in a coupling's size was 39%, with 8 within 30%. DD-PBE0's was 39%, r²SCAN's 51% and PBEsol's 48%. Even the 16 d³ and d⁵ ions of V to Fe, which have little orbital moment, were all too small in size in HSE06, by 30 to 57%. The 5 d⁷ and d⁸ ions of Co, Ni and Cu, whose orbital term is left out, were all too large, by 15 to 216%. For nuclei other than transition-metal guests' own, the method passed its check against 73 measured couplings of 45 centres: HSE06's median error in a coupling's size was 7%, with 65 within 30%. DD-PBE0's was 7%, r²SCAN's 10% and PBEsol's 19%. HSE06's median error in 16 measured quadrupole couplings' sizes was 8%, and 58 of 71 centres had the point group of their source's model. Signs weren't checked, and many of the measured values were read from abstracts or from others' tables. Another 8 measured centres have no finished calculation.", "known_error": "In tests in HSE06 on a few centres, the largest coupling of the atom with the most spin changed by up to 7% in a cell twice as large (5 centres, in SiC, AlN, Si₃N₄ and HfO₂), by up to 3% with a higher cutoff and finer grids (9 centres), and by under 1% when relaxed further (10). In the first two of those tests, weaker couplings changed by up to 11% and 6%. All of those were at the Γ point. For five more centres in smaller cells of InGaZnO₄, In₂O₃ and ZnO, three of them at a mean-value point, the higher cutoff and finer grids changed none by over 4%. In narrower gaps the spin reaches further, and the errors are larger: for Se⁺ in Si, in PBEsol, 512 sites on a mesh changed the nearest Si's coupling by about 20%, and a weaker one by over a factor of two. Each PAW file was tested on a few small radicals or free ions, against all-electron X2C in PySCF in the same functional, with the coupling's operator by our own code. Each isotope below has VASP's error in a for the worst test with s-like spin, and for the worst with pure p or d spin, whose a comes from polarisation alone, where there was such a test. Those errors are percentages of the all-electron HSE06 value, and a positive one lies on the side away from zero. With p or d spin, much of r²SCAN's and PBEsol's difference from HSE06 in a is this error in the core's treatment, so b and the atoms' spins compare the functionals more fairly. The field gradients weren't tested in that way. Quadrupole couplings of B, Zn, Ga, Ge and In may be somewhat off. Searching 61 defects again, with three times the random moves, found a lower state at 7 of their 183 stable charges (4%).", "definitions": "Couplings are for H = S·A·I, with the state's whole spin S, and include the sign of the isotope's magnetic moment. The isotropic part a is the contact term. The axial part b is half of the dipolar principal value of largest size, so an axial tensor has a + 2b along its axis and a − b across it. At g = 2, 28.0 MHz splits a line by 1 mT. Vzz is the electric field gradient's principal value of largest size, and η is |Vxx − Vyy|/|Vzz|. In the methods other than HSE06, b and Vzz are from the principal values whose axes lie nearest to HSE06's. An atom's spin is the net spin, in electrons, of all the space that is nearer to it than to any other atom, so a vacancy's is shared among its neighbours. The parts by angular momentum are those within its PAW sphere, which misses much of a diffuse orbital and can take in some of a neighbour's. Places are in Å from the defect's middle. They and the axes are in the Cartesian frame of the primitive cell below. A small v is a vacancy.", "notes": ["In PBEsol on the mesh a level is partly filled, or a filled one lies above an empty one, so there the state isn't a gapped ground state at this spin.", "Spin lies in the d shell of Au. Except in high-spin d⁵ and octahedral d³, the missing orbital term can change its couplings by up to a factor of three, or even their sign.", "The quadrupole coupling of Al may be somewhat too small, through its PAW file.", "The energy changes little in HSE06 as the spin is shared otherwise among its atoms, so a real centre may share it otherwise, or show an average."], "structure_in_HSE06": {"in_words": "One Al lies on a 4-fold site of Si, with 3 Si at 2.43 to 2.44 Å and 1 Au at 2.53 Å. One Au lies 0.31 Å from a 4-fold site of Si, with 3 Si at 2.37 to 2.43 Å and 1 Al at 2.53 Å. Those two atoms are 2.53 Å apart.", "atoms_as_element_x_y_z_spin": ["Al 0.71 -0.71 0.78 0.01", "Au -0.71 0.71 -0.78 0.18", "Si -2.04 -0.93 -1.84 0.06", "Si 0.93 2.04 -1.84 0.06", "Si -1.95 1.95 0.91 0.25", "Si 2.13 0.67 2.19 0.01", "Si -0.67 -2.13 2.19 0.01", "Si 2.13 -2.13 -0.60 0.03"]}, "spin_on_all_atoms_by_element": {"HSE06": {"Al": 0.01, "Au": 0.18, "Si": 0.81}, "DD-PBE0": {"Al": 0.01, "Au": 0.16, "Si": 0.82}, "r²SCAN": {"Al": 0.01, "Au": 0.17, "Si": 0.82}, "PBEsol": {"Al": 0.02, "Au": 0.14, "Si": 0.84}, "PBEsol on the mesh": {"Al": 0.02, "Au": 0.15, "Si": 0.83}}, "isotopes": {"¹⁹⁷Au": {"I": "3/2", "γ/2π_MHz/T": 0.741, "Q_barn": 0.547, "natural_abundance_percent": 100.0, "tests_on_radicals": {"with pure d spin": {"all_electron_a_in_HSE06_MHz": -179, "VASP's_error_percent": {"HSE06": -9, "PBEsol": 14}}, "with s-like spin": {"all_electron_a_in_HSE06_MHz": 2786, "VASP's_error_percent": {"HSE06": 5, "r²SCAN": 8, "PBEsol": 12}}, "VASP's_error_in_b_in_HSE06_percent": 25}}, "²⁷Al": {"I": "5/2", "γ/2π_MHz/T": 11.103, "Q_barn": 0.1466, "natural_abundance_percent": 100.0, "tests_on_radicals": {"with s-like spin": {"all_electron_a_in_HSE06_MHz": 640, "VASP's_error_percent": {"HSE06": -1, "r²SCAN": -5, "PBEsol": 0}}, "with pure p spin": {"all_electron_a_in_HSE06_MHz": -118, "VASP's_error_percent": {"HSE06": 4, "r²SCAN": 11, "PBEsol": -4}}, "VASP's_error_in_b_in_HSE06_percent": 0}}, "²⁹Si": {"I": "1/2", "γ/2π_MHz/T": -8.465, "natural_abundance_percent": 4.6832, "tests_on_radicals": {"with s-like spin": {"all_electron_a_in_HSE06_MHz": -416, "VASP's_error_percent": {"HSE06": 1, "r²SCAN": -5, "PBEsol": 2}}, "with pure p spin": {"all_electron_a_in_HSE06_MHz": -145, "VASP's_error_percent": {"HSE06": 3, "r²SCAN": -15, "PBEsol": 8}}, "VASP's_error_in_b_in_HSE06_percent": -1}}}, "about_the_shells": "No symmetry was imposed on the runs. The approximate point group has those of the crystal's operations that keep the nearby atoms within 0.07 Å (0.2 Å in a flexible network, if its bonds match), and the main spins and their couplings within 15%, in HSE06 or on a mesh if one was run. Spins and tensors are averaged over it, since the supercell and its k-point often have less symmetry than the defect. Where they split like nuclei by more than that, the group found is too low. A shell is the nuclei of one element that lie about as far from the defect's middle and whose principal values match within about 5% of the largest, by symmetry or by chance. Its values are their mean, and its place, neighbours and axis are those of one of them. Only the defect's own atoms, those with the most spin and the most strongly coupled are given, and none that lies nearly as close to the defect's image in the next cell. The values are for one frozen structure, whose spin can be gathered on fewer atoms than ESR finds. A real centre that hops or tunnels between like distortions shows their average, and one on another of the host's sites may differ.", "approximate_point_group": "Cs", "shells": [{"nucleus": "¹⁹⁷Au", "count": 1, "role": "the defect's own", "place_Å": "-0.71 0.71 -0.78", "from_the_nearest_atom_with_the_most_spin_Å": 2.43, "neighbours": "3 Si at 2.37 to 2.43 Å and 1 Al at 2.53 Å", "spin_on_each_atom": {"HSE06": 0.176, "DD-PBE0": 0.163, "r²SCAN": 0.165, "PBEsol": 0.144, "PBEsol on the mesh": 0.148}, "spin_in_its_sphere_in_HSE06": {"s": -0.001, "p": 0.08, "d": 0.041}, "isotropic_a_MHz": {"HSE06": -28.0, "DD-PBE0": -16.8, "r²SCAN": -27.1, "PBEsol": -4.22, "PBEsol on the mesh": -4.35}, "core's_part_of_a_in_HSE06_MHz": -4.84, "axial_b_MHz": {"HSE06": 19.1, "DD-PBE0": 17.3, "r²SCAN": 17.9, "PBEsol": 15.0, "PBEsol on the mesh": 14.9}, "principal_values_in_HSE06_MHz": [-50.4, -43.7, 10.2], "axis_of_b_in_HSE06": "-0.45 0.45 0.77"}, {"nucleus": "²⁷Al", "count": 1, "role": "the defect's own", "place_Å": "0.71 -0.71 0.78", "from_the_nearest_atom_with_the_most_spin_Å": 3.75, "neighbours": "3 Si at 2.43 to 2.44 Å and 1 Au at 2.53 Å", "spin_on_each_atom": {"HSE06": 0.011, "DD-PBE0": 0.014, "r²SCAN": 0.012, "PBEsol": 0.018, "PBEsol on the mesh": 0.017}, "spin_in_its_sphere_in_HSE06": {"s": -0.001, "d": 0.003}, "isotropic_a_MHz": {"HSE06": -10.6, "DD-PBE0": -8.45, "r²SCAN": -9.63, "PBEsol": -4.87, "PBEsol on the mesh": -4.76}, "axial_b_MHz": {"HSE06": 0.78, "DD-PBE0": 0.94, "r²SCAN": 0.85, "PBEsol": 1.23, "PBEsol on the mesh": 0.98}, "principal_values_in_HSE06_MHz": [-11.4, -11.3, -9.01], "axis_of_b_in_HSE06": "0.65 -0.65 -0.40", "quadrupole_coupling_eQVzz/h_MHz": {"HSE06": 16.2, "DD-PBE0": 15.0, "r²SCAN": 14.7, "PBEsol": 13.7, "PBEsol on the mesh": 13.9}, "η_in_HSE06": 0.02}, {"nucleus": "²⁹Si", "count": 1, "role": "the one with the most spin in HSE06", "place_Å": "-1.95 1.95 0.91", "neighbours": "3 Si at 2.34 to 2.36 Å and 1 Au at 2.43 Å", "spin_on_each_atom": {"HSE06": 0.255, "DD-PBE0": 0.228, "r²SCAN": 0.242, "PBEsol": 0.192, "PBEsol on the mesh": 0.195}, "spin_in_its_sphere_in_HSE06": {"s": 0.018, "p": 0.097}, "isotropic_a_MHz": {"HSE06": -149, "DD-PBE0": -128, "r²SCAN": -147, "PBEsol": -108, "PBEsol on the mesh": -117}, "axial_b_MHz": {"HSE06": -31.2, "DD-PBE0": -28.0, "r²SCAN": -29.2, "PBEsol": -23.5, "PBEsol on the mesh": -23.3}, "principal_values_in_HSE06_MHz": [-211, -118, -117], "axis_of_b_in_HSE06": "-0.57 0.57 0.60"}, {"nucleus": "²⁹Si", "count": 1, "place_Å": "2.13 -2.13 -0.60", "from_the_nearest_atom_with_the_most_spin_Å": 5.95, "neighbours": "3 Si at 2.34 to 2.37 Å and 1 Al at 2.44 Å", "spin_on_each_atom": {"HSE06": 0.033, "DD-PBE0": 0.035, "r²SCAN": 0.036, "PBEsol": 0.036, "PBEsol on the mesh": 0.036}, "spin_in_its_sphere_in_HSE06": {"s": 0.003, "p": 0.014}, "isotropic_a_MHz": {"HSE06": -22.1, "DD-PBE0": -20.3, "r²SCAN": -24.7, "PBEsol": -18.1, "PBEsol on the mesh": -23.0}, "axial_b_MHz": {"HSE06": -4.64, "DD-PBE0": -4.86, "r²SCAN": -4.97, "PBEsol": -5.04, "PBEsol on the mesh": -4.75}, "principal_values_in_HSE06_MHz": [-31.4, -17.6, -17.4], "axis_of_b_in_HSE06": "-0.55 0.55 0.63"}, {"nucleus": "²⁹Si", "count": 2, "place_Å": "2.17 0.62 -3.24", "from_the_nearest_atom_with_the_most_spin_Å": 5.99, "neighbours": "4 Si at 2.35 to 2.37 Å", "spin_on_each_atom": {"HSE06": 0.035, "DD-PBE0": 0.034, "r²SCAN": 0.034, "PBEsol": 0.032, "PBEsol on the mesh": 0.033}, "spin_in_its_sphere_in_HSE06": {"s": 0.002, "p": 0.011, "d": 0.002}, "isotropic_a_MHz": {"HSE06": -20.2, "DD-PBE0": -18.4, "r²SCAN": -22.8, "PBEsol": -17.5, "PBEsol on the mesh": -21.2}, "axial_b_MHz": {"HSE06": -4.07, "DD-PBE0": -3.92, "r²SCAN": -3.99, "PBEsol": -3.53, "PBEsol on the mesh": -3.55}, "principal_values_in_HSE06_MHz": [-28.3, -16.6, -15.6], "axis_of_b_in_HSE06": "0.59 -0.55 -0.59"}, {"nucleus": "²⁹Si", "count": 2, "place_Å": "-4.68 1.94 3.58", "from_the_nearest_atom_with_the_most_spin_Å": 3.82, "neighbours": "4 Si at 2.36 Å", "spin_on_each_atom": {"HSE06": 0.027, "DD-PBE0": 0.027, "r²SCAN": 0.028, "PBEsol": 0.026, "PBEsol on the mesh": 0.027}, "spin_in_its_sphere_in_HSE06": {"s": 0.002, "p": 0.011, "d": 0.001}, "isotropic_a_MHz": {"HSE06": -19.3, "DD-PBE0": -18.1, "r²SCAN": -22.3, "PBEsol": -17.7, "PBEsol on the mesh": -22.0}, "axial_b_MHz": {"HSE06": -3.72, "DD-PBE0": -3.7, "r²SCAN": -3.79, "PBEsol": -3.53, "PBEsol on the mesh": -3.29}, "principal_values_in_HSE06_MHz": [-26.7, -15.8, -15.3], "axis_of_b_in_HSE06": "-0.59 0.54 0.60"}, {"nucleus": "²⁹Si", "count": 1, "place_Å": "-4.66 4.66 0.85", "from_the_nearest_atom_with_the_most_spin_Å": 3.84, "neighbours": "4 Si at 2.36 to 2.37 Å", "spin_on_each_atom": {"HSE06": 0.021, "DD-PBE0": 0.021, "r²SCAN": 0.022, "PBEsol": 0.021, "PBEsol on the mesh": 0.021}, "spin_in_its_sphere_in_HSE06": {"s": 0.002, "p": 0.009, "d": 0.001}, "isotropic_a_MHz": {"HSE06": -15.0, "DD-PBE0": -13.6, "r²SCAN": -16.7, "PBEsol": -12.2, "PBEsol on the mesh": -17.5}, "axial_b_MHz": {"HSE06": -2.98, "DD-PBE0": -2.94, "r²SCAN": -3.03, "PBEsol": -2.86, "PBEsol on the mesh": -2.62}, "principal_values_in_HSE06_MHz": [-21.0, -12.3, -11.9], "axis_of_b_in_HSE06": "-0.58 0.58 0.58"}, {"nucleus": "²⁹Si", "count": 2, "place_Å": "0.93 2.04 -1.84", "from_the_nearest_atom_with_the_most_spin_Å": 3.98, "neighbours": "3 Si at 2.30 to 2.37 Å and 1 Au at 2.37 Å", "spin_on_each_atom": {"HSE06": 0.06, "DD-PBE0": 0.056, "r²SCAN": 0.055, "PBEsol": 0.051, "PBEsol on the mesh": 0.053}, "spin_in_its_sphere_in_HSE06": {"s": 0.001, "p": 0.018, "d": 0.003}, "isotropic_a_MHz": {"HSE06": -6.99, "DD-PBE0": -5.16, "r²SCAN": -5.38, "PBEsol": -4.73, "PBEsol on the mesh": -8.42}, "axial_b_MHz": {"HSE06": -6.48, "DD-PBE0": -5.96, "r²SCAN": -5.99, "PBEsol": -5.28, "PBEsol on the mesh": -5.36}, "principal_values_in_HSE06_MHz": [-20.0, -1.22, 0.22], "axis_of_b_in_HSE06": "-0.61 -0.39 0.69"}], "agreement_between_methods": {"about": "Each is against HSE06. The overlap is 1 − Σ|s − s′|/Σ(|s| + |s′|) over all atoms, and is 1 where their spins are the same. The counts and the mean are over the shells above that have a principal value of 5 MHz or more in HSE06, and the mean is of the changes' sizes, in the principal value whose axis lies nearest to that of HSE06's largest.", "DD-PBE0": {"overlap_of_the_atoms'_spins": 0.95, "shells_with_the_same_sign_of_a": "8 of 8", "same_strongest_shell": true, "mean_change_in_the_largest_principal_value_percent": 12}, "r²SCAN": {"overlap_of_the_atoms'_spins": 0.96, "shells_with_the_same_sign_of_a": "8 of 8", "same_strongest_shell": true, "mean_change_in_the_largest_principal_value_percent": 9}, "PBEsol": {"overlap_of_the_atoms'_spins": 0.88, "shells_with_the_same_sign_of_a": "8 of 8", "same_strongest_shell": true, "mean_change_in_the_largest_principal_value_percent": 25}}, "host_crystal": {"space_group": "Fd-3m", "primitive_cell_Å": ["0.0000 2.7221 -2.7221", "-2.7221 -2.7221 0.0000", "0.0000 2.7221 2.7221"], "supercell_matrix": [[-3, -6, -3], [-3, 0, 3], [-3, 0, -3]], "nearest_image_Å": 16.3}, "run_times": ["a rough start in PBEsol or PBEsol+U, an HSE06 relaxation, and the couplings in HSE06 and then in the three other methods, and in PBEsol on a mesh, in VASP (216 atoms): 3,226 s on 32 vCPUs (Intel Xeon)."]}